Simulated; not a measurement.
{"formula": "C11H8O3", "space_group": "C2/c", "property": "refractive index and optical absorption", "method": {"name": "r²SCAN+rVV10 by independent particles, moved to HSE06's gap, without excitons, local fields, phonons or spin–orbit coupling", "program": "dft", "known_error": "In our tests on three crystals of molecules or rare-gas atoms the refractive index was 6 to 9% too high, partly because their relaxed cells are denser than the measured ones."}, "notes": ["Local fields, which are strong in a molecule or a molecular ion, would lower the index most along its bonds, and can halve the birefringence, though they hardly changed a carbonate's.", "The onsets rest on HSE06's gap, which is too narrow in such crystals, and leave out excitons, which lower a real edge and so take back much of that error, or reverse it. In our two tests, that gap lay 0.3 and 0.4 eV above the measured edge of absorption.", "Coordinates of k are in the reciprocal axes of the conventional cell.", "The remaining notes are on the crystal's structure and ground state.", "In a crystal of molecules, the gap in r²SCAN+rVV10 was typically 35 to 45% narrower than by G₀W₀ in our tests."], "values": {"refractive_index_at_long_wavelengths": 1.73, "electronic_permittivity": 3.01, "refractive_index_at_589_nm": 1.78, "refractive_index_at_589_nm_by_polarisation": {"along b": 1.7, "at 30° from a": 1.76, "at 32° from c": 1.87}, "birefringence_at_long_wavelengths": 0.128, "birefringence_at_589_nm": 0.17, "abbe_number": 21, "onset_of_direct_absorption_at_1_per_μm_eV": 3.74, "onset_above_band_gap_eV": 0.73, "onset_of_direct_absorption_at_10_per_μm_eV": 3.91, "direct_absorption_at_589_nm_per_μm": 0, "efficiency_of_an_ideal_solar_cell_0.5_μm_thick_by_direct_absorption_percent": 1.9}, "structure": {"cell": {"a": 7.846, "b": 14.315, "c": 7.523, "beta": 91.87}, "sites": [["C", "4e", 0, 0.175, 0.25], ["C", "8f", 0.0001, 0.3478, 0.5055], ["C", "8f", 0.0685, 0.3266, 0.3265], ["C", "8f", 0.1494, 0.3906, 0.9763], ["C", "8f", 0.224, 0.3842, 0.2933], ["C", "8f", 0.259, 0.4137, 0.13], ["H", "8f", 0.0841, 0.3298, 0.6174], ["H", "8f", 0.1279, 0.0447, 0.8903], ["H", "8f", 0.1924, 0.41, 0.8461], ["H", "8f", 0.1931, 0.101, 0.592], ["O", "4e", 0, 0.0907, 0.25], ["O", "8f", 0.1219, 0.2269, 0.329]], "relaxed_in": "r²SCAN+rVV10", "starting_structure": "a measured one from the Crystallography Open Database"}, "ground_state": {"method": "r²SCAN+rVV10", "program": "dft", "energy_above_hull_meV_per_atom": 318, "magnetic_order": "none"}, "notes_on_the_results": {"notes": ["Every transition is moved up by 0.87 eV, which makes the least direct gap 3.04 eV, as in HSE06. The band gap in HSE06 is 3.01 eV, and without phonons nothing is absorbed between the two.", "The transition across r²SCAN+rVV10's least direct gap, at a point near k = (0.34, 0, 0.15), is weak: its Kane energy 2|p|²/m is 0.01 eV, as a mean over polarisations. The first transition at that point whose mean Kane energy is 1 eV or more lies 2.98 eV higher.", "Direct absorption that is under 1 per μm, but can still matter in a thick piece, begins at the least direct gap of 3.04 eV.", "Some polarisation reaches 1 per μm at 3.12 eV, and each has done so by 3.86 eV. But they don't all reach it at once until 4.76 eV.", "Up to 10 eV, the mean ε₂, smoothed by 0.1 eV, has 5 peaks, of which the lowest in energy and the most prominent are 1.3 at 4.0 eV, 2.7 at 4.9 eV, 3.6 at 6.9 eV and 2.3 at 8.6 eV.", "Sunlight (AM1.5G) offers 1.8 mA/cm² above the band gap of 3.01 eV, of which a film 500 nm thick on a mirror, with no reflection at its front, absorbs 0.8. With only the radiative loss of a perfect absorber with that gap, a film's efficiency would be 1.9%.", "The remaining notes are on the crystal's structure and ground state.", "Its volume ends 6% smaller than in the measured structure from which it began. The calculation leaves out thermal and zero-point expansion."]}, "run_times": {"this_property": ["HSE06 single point with band energies (44 atoms, 3×3×3 k-mesh, bands at 7 k-points): 31 s on 16 vCPUs (AMD EPYC).", "r²SCAN+rVV10 single point with independent-particle optics (44 atoms, 45 k-points, 174 bands, k·p interpolation between the k-points): 24 s on 16 vCPUs (AMD EPYC).", "r²SCAN+rVV10 single point with independent-particle optics (44 atoms, 45 k-points, 1 k-point for the optics, 57 empty bands): 21 s on 16 vCPUs (Intel Xeon).", "Together these used 20 vCPU-minutes."]}}